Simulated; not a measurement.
{"formula": "CeO2", "space_group": "Fm-3m", "property": "the optical frequencies, with the atoms that move in each", "method": {"name": "lattice dynamics at Γ, starting from the crystal as relaxed in AM05", "program": "VASP 6.6.1", "run_in": "AM05", "as_run": ["VASP calculated the vibrations at Γ from displacements in AM05, for the relaxed crystal."], "in_general": "The harmonic frequencies at the zone centre of the primitive cell are calculated in the ground state's own method and magnetic order, for a metal or an insulator. They leave out the longitudinal shift, anharmonicity and the rest of the zone, so they can't show that a crystal is stable. Against 15 or more crystals' measurements, r²SCAN's and HSE06's highest frequency was typically 2 or 3% off, more if soft. Our DFT code gives the force constants, or VASP the forces on displaced atoms, from which our own scripts take them. The scripts impose the crystal's symmetry and the acoustic sum rule, and find the modes."}, "notes": ["VASP calculated the vibrations at Γ from displacements in AM05, for the relaxed crystal."], "structure": {"cell": {"a": 5.404}, "sites": [["Ce", "4a", 0, 0, 0], ["O", "8c", 0.25, 0.25, 0.25]], "relaxed_in": "AM05", "starting_structure": "a measured one from the Crystallography Open Database"}, "values": {"lowest_optical_vibration_at_Γ_in_cm⁻¹": 271, "highest_vibration_at_Γ_without_the_longitudinal_shift_in_cm⁻¹": 429}, "notes_on_the_results": {"notes": ["Optical vibrations at Γ in cm⁻¹, each with the element that has the largest share of its kinetic energy: 271 (×3, 81% O), 429 (×3, 100% O). In a polar crystal these are the transverse frequencies.", "Each element's frequency in cm⁻¹, if one of its atoms moved in every primitive cell, all in step, with the other atoms held, as a root mean square over sites and directions: Ce 117 and O 349. That leaves out the forces between an atom and its own copies, the nearest 3.8 Å away, so an atom that moved alone could be far faster. The root mean square of all the frequencies at Γ, with the three acoustic ones as zero, is 293 cm⁻¹."]}, "run_times": {"this_calculation": ["VASP, AM05 forces in one displaced cell for Γ phonons, 2 runs (3 atoms, 7×7×7 k-mesh): 25 to 39 s each on 16 vCPUs."]}}